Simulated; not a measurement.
{"material": "amorphous SiO₂/largely crystalline HfO₂ with an oxide layer of 75% Rb and 25% Ge", "family": "dipole layers between amorphous silica and largely crystalline hafnia", "design": {"dopant": "Rb", "codopant": "Ge", "share": 25}, "added_cations_1e14_per_cm2": {"Ge": 1.81, "Rb": 5.44}, "method": "Learned potentials made this structure. NEP89 quenched the two films, and PET-MAD relaxed them, and then, with every mass set to 25 u, melted the middle of the stack at 5000 K, held it at 3200 K for 4.5 ps, cooled it to 1400 K in 9 ps and then to 100 K, and relaxed it. r²SCAN at 500 eV (PAW, Γ point, dipole correction) then relaxed it for up to 12 steps, towards 0.12 eV/Å. Atoms tagged 0 stayed where the potentials put them, and those tagged 2 moved as one body. The undoped stacks' and crystalline oxides' values were calculated beforehand in the DFT code, with the same PAW files. A threshold shift is the vacuum step of a blank, which is the same stack with a layer of HfO₂, less this stack's.", "check_against_measurements": "This method missed its check: for six elements, differences between mean shifts were 0.32 V off, where 0.25 was allowed and predicting no change gives 0.44. That supports a large change's direction, and not its size. The other quantities are unchecked. No measured shift was compared for Ge. No measured shift was compared for Rb.", "limits": "There is no silicon channel, gate metal or fixed charge, and the layer was put at the interface by hand. The potentials have no explicit long-range electrostatics. PET-MAD's energies favour large dipoles more than r²SCAN's do, so it probably exaggerates differences between layers. The slab's free faces can set its gap. The melt's height is fixed by an assumed volume for each oxide, which the added thickness mostly repeats.", "note": "This is one small glass. Its step scatters from glass to glass by 0.6 to 1.2 V, depending on the layer, so only the mean of many is a prediction. A state's shares are as the DFT code divides it among the atoms, and another division would give other shares.", "zero_of_the_shifts": "The blank only adds HfO₂ to HfO₂, which should shift nothing, yet its vacuum step lies 0.26 ± 0.05 V from that of the stack with no layer, for an unknown cause. So the zero of these shifts is unsure by about that much, and those from the blank were mostly more negative than the measured ones.", "threshold_shift_of_all_cells_V": {"mean": -1.638, "standard_error": 0.102, "cells": 123, "mean_from_the_stack_with_no_layer": -1.373}, "r2SCAN": {"vacuum_step_hafnia_less_silica_eV": 2.297, "slab_gap_eV": 1.736, "highest_filled_state_shares": {"O": 0.95, "Si": 0.0, "Hf": 0.05, "Rb": 0.0, "Ge": 0.0}, "lowest_empty_state_shares": {"O": 0.67, "Si": 0.29, "Hf": 0.0, "Rb": 0.03, "Ge": 0.0}, "threshold_shift_V": -3.295, "largest_force_left_eV_per_angstrom": 0.281, "dopants": {"Ge": {"effective_coordination_number": 3.95, "oxygen_bond_angstrom": 1.753, "share_of_its_oxygens_on_Si": 0.29, "share_of_its_oxygens_on_Hf": 0.57}, "Rb": {"effective_coordination_number": 5.81, "oxygen_bond_angstrom": 2.899, "share_of_its_oxygens_on_Si": 0.62, "share_of_its_oxygens_on_Hf": 0.45}}, "Si_O_Si_bridges": 44, "oxygens_on_one_Si": 8, "O_O_bonds": 0}, "structure_from_the_learned_potentials": {"cell_angstrom": [10.5, 10.5, 29.0], "elements": "O O Si Si Si Si O Si O O O Si O O O O O O O O Si Si Si Si O O O O O O O Si O O O O O O Si O Si O O O Si Si Si Si O O Si Si Si O O O Si O O O O O O Si Si Si O O O O O O Hf O O O Hf O Hf O O Hf Hf O Hf O O O O Hf O Hf Hf O O O O O O O O O O O O O O O O Hf O O Hf Hf O Hf O O O O Hf Hf Hf O Hf Hf Hf Hf O O O O O O Hf O O O O Hf Hf O O Hf Rb O O Rb Rb O Rb Rb O Ge O Ge O O Rb", "tags": "010000111110011101010010010000100010011011011011111011111011000100110000112111222221222122211122112221212111111212222112121212211211222112112121111111111111111", "positions_angstrom": [[1.488, 1.186, 6.82], [3.363, 1.443, 9.732], [5.208, 3.607, 6.164], [2.001, 6.512, 8.385], [0.108, 1.765, 7.515], [2.524, 10.424, 6.594], [9.02, 2.628, 10.917], [9.148, 10.11, 14.981], [2.081, 3.871, 10.559], [4.62, 9.666, 10.247], [3.698, 2.434, 12.055], [10.142, 4.735, 7.814], [2.964, 9.984, 8.113], [8.931, 9.399, 16.413], [7.073, 9.19, 10.732], [7.834, 9.745, 14.013], [0.076, 7.246, 5.021], [9.309, 7.057, 12.962], [6.92, 10.474, 6.033], [5.526, 9.378, 12.854], [5.449, 0.636, 6.367], [6.545, 5.991, 6.306], [4.526, 5.805, 11.504], [3.738, 6.014, 6.029], [5.057, 3.62, 7.781], [6.759, 3.785, 9.752], [7.717, 6.801, 5.55], [5.443, 2.107, 5.687], [2.614, 6.814, 5.196], [1.752, 9.341, 5.662], [2.205, 6.804, 9.925], [5.653, 4.68, 8.844], [9.348, 0.839, 7.005], [1.266, 7.563, 7.389], [9.184, 7.767, 10.271], [9.539, 5.99, 6.994], [3.376, 6.123, 7.614], [2.954, 5.88, 11.993], [8.282, 4.011, 10.254], [9.103, 8.836, 6.135], [5.596, 8.855, 11.322], [0.257, 1.791, 9.08], [10.342, 3.314, 7.034], [0.044, 9.778, 14.333], [4.279, 3.401, 13.296], [9.23, 7.217, 5.95], [2.572, 2.317, 10.884], [6.26, 9.504, 14.393], [4.638, 5.223, 9.977], [9.152, 4.411, 9.002], [10.144, 1.453, 10.506], [4.172, 0.146, 8.992], [1.831, 5.474, 10.879], [5.373, 2.766, 14.228], [8.297, 5.266, 11.276], [0.299, 5.73, 11.265], [9.342, 6.559, 11.495], [7.96, 9.428, 8.23], [1.082, 1.571, 11.36], [9.387, 10.483, 10.415], [6.523, 4.466, 5.738], [3.907, 4.44, 5.601], [3.986, 0.092, 5.847], [8.428, 9.187, 9.842], [1.427, 7.761, 5.772], [8.323, 10.082, 6.803], [5.073, 4.717, 12.58], [5.238, 7.262, 11.432], [5.176, 6.732, 5.839], [1.083, 5.178, 8.425], [6.45, 5.825, 7.956], [5.37, 0.556, 7.986], [7.225, 1.645, 19.727], [2.53, 6.937, 18.215], [7.44, 4.414, 22.157], [5.208, 6.724, 17.746], [5.686, 8.588, 17.524], [3.928, 4.69, 18.87], [7.44, 8.194, 23.536], [0.445, 6.948, 21.955], [3.94, 4.419, 22.167], [5.691, 5.53, 22.44], [3.938, 8.197, 23.542], [9.021, 5.587, 20.403], [5.69, 0.286, 22.449], [0.44, 4.418, 22.166], [9.19, 1.648, 23.929], [6.827, 1.156, 17.78], [2.189, 1.653, 23.936], [3.94, 2.949, 23.56], [5.69, 1.65, 23.926], [0.878, 7.497, 19.714], [7.656, 7.011, 19.859], [6.365, 3.321, 19.552], [2.19, 9.346, 23.973], [2.19, 4.098, 23.979], [8.964, 1.282, 15.239], [2.89, 3.732, 14.077], [9.186, 4.094, 23.978], [0.443, 9.672, 22.156], [3.932, 1.7, 21.973], [5.83, 5.932, 20.278], [2.188, 6.903, 23.92], [7.454, 8.553, 18.423], [7.438, 1.696, 21.971], [1.973, 4.663, 16.384], [9.172, 0.342, 20.141], [6.076, 3.78, 16.644], [4.294, 10.043, 17.794], [5.849, 4.766, 18.341], [5.687, 0.335, 15.051], [3.928, 6.948, 21.956], [9.283, 9.576, 18.42], [0.442, 8.196, 23.541], [5.692, 9.342, 23.968], [2.19, 0.292, 22.454], [7.44, 9.668, 22.15], [2.607, 8.497, 20.19], [1.016, 2.184, 15.512], [3.938, 9.673, 22.157], [5.613, 1.897, 16.31], [0.44, 2.949, 23.561], [3.876, 10.077, 19.745], [9.191, 6.898, 23.908], [0.334, 1.683, 19.823], [9.19, 5.529, 22.44], [2.19, 5.536, 22.445], [3.943, 6.828, 19.742], [5.144, 8.461, 19.639], [5.693, 4.095, 23.979], [5.632, 0.479, 20.347], [2.097, 0.644, 20.177], [5.688, 6.901, 23.907], [0.442, 1.7, 21.974], [7.44, 2.947, 23.557], [2.116, 5.811, 20.382], [9.385, 8.125, 19.943], [9.189, 9.339, 23.966], [7.743, 5.671, 18.238], [9.359, 4.477, 18.729], [9.192, 0.286, 22.449], [9.38, 3.639, 16.794], [7.438, 6.942, 21.953], [2.054, 4.973, 18.365], [6.824, 1.433, 12.374], [10.31, 1.007, 17.838], [9.024, 2.786, 19.753], [1.125, 8.948, 12.157], [2.092, 10.108, 16.267], [0.873, 3.402, 18.977], [6.961, 5.723, 14.864], [0.214, 7.121, 15.854], [3.624, 2.162, 16.527], [9.985, 2.063, 16.455], [5.969, 8.305, 15.425], [2.474, 3.17, 15.721], [0.193, 5.953, 18.405], [0.567, 8.858, 18.227], [10.388, 3.804, 13.531]]}, "structure_after_r2SCAN": {"cell_angstrom": [10.5, 10.5, 29.0], "elements": "O O Si Si Si Si O Si O O O Si O O O O O O O O Si Si Si Si O O O O O O O Si O O O O O O Si O Si O O O Si Si Si Si O O Si Si Si O O O Si O O O O O O Si Si Si O O O O O O Hf O O O Hf O Hf O O Hf Hf O Hf O O O O Hf O Hf Hf O O O O O O O O O O O O O O O O Hf O O Hf Hf O Hf O O O O Hf Hf Hf O Hf Hf Hf Hf O O O O O O Hf O O O O Hf Hf O O Hf Rb O O Rb Rb O Rb Rb O Ge O Ge O O Rb", "tags": "010000111110011101010010010000100010011011011011111011111011000100110000112111222221222122211122112221212111111212222112121212211211222112112121111111111111111", "positions_angstrom": [[1.488, 1.186, 6.82], [3.375, 1.454, 9.707], [5.208, 3.607, 6.164], [2.001, 6.512, 8.385], [0.108, 1.765, 7.515], [2.524, 10.424, 6.594], [9.018, 2.69, 10.903], [8.828, 10.745, 14.62], [2.09, 3.907, 10.518], [4.602, 9.602, 10.155], [3.653, 2.442, 12.021], [10.142, 4.735, 7.814], [2.964, 9.984, 8.113], [8.653, 10.062, 16.052], [7.05, 9.185, 10.723], [7.505, 10.241, 13.727], [0.076, 7.246, 5.021], [9.361, 7.257, 12.813], [6.92, 10.474, 6.033], [5.294, 9.592, 12.724], [5.449, 0.636, 6.367], [6.545, 5.991, 6.306], [4.542, 5.821, 11.522], [3.738, 6.014, 6.029], [5.057, 3.62, 7.781], [6.765, 3.809, 9.754], [7.717, 6.801, 5.55], [5.443, 2.107, 5.687], [2.614, 6.814, 5.196], [1.752, 9.341, 5.662], [2.221, 6.828, 9.904], [5.653, 4.68, 8.844], [9.348, 0.839, 7.005], [1.266, 7.563, 7.389], [9.191, 7.806, 10.138], [9.539, 5.99, 6.994], [3.376, 6.123, 7.614], [2.968, 5.936, 11.966], [8.292, 4.062, 10.256], [9.103, 8.836, 6.135], [5.556, 8.886, 11.304], [0.201, 1.8, 9.076], [10.342, 3.314, 7.034], [-0.32, 10.427, 13.865], [4.115, 3.435, 13.289], [9.23, 7.217, 5.95], [2.546, 2.34, 10.855], [6.065, 9.69, 14.254], [4.664, 5.269, 9.969], [9.12, 4.431, 8.966], [10.122, 1.486, 10.536], [4.172, 0.146, 8.992], [1.845, 5.502, 10.879], [5.101, 2.652, 14.228], [8.312, 5.363, 11.22], [0.301, 5.791, 11.187], [9.369, 6.665, 11.383], [7.96, 9.428, 8.23], [1.093, 1.58, 11.304], [9.341, 10.53, 10.394], [6.523, 4.466, 5.738], [3.907, 4.44, 5.601], [3.986, 0.092, 5.847], [8.408, 9.234, 9.847], [1.427, 7.761, 5.772], [8.323, 10.082, 6.803], [5.045, 4.676, 12.558], [5.268, 7.279, 11.482], [5.176, 6.732, 5.839], [1.083, 5.178, 8.425], [6.45, 5.825, 7.956], [5.37, 0.556, 7.986], [6.838, 2.322, 19.479], [2.059, 7.632, 17.768], [6.979, 5.132, 21.79], [4.723, 7.328, 17.373], [5.264, 9.183, 17.09], [3.397, 5.356, 18.558], [6.98, 8.913, 23.169], [-0.016, 7.666, 21.587], [3.479, 5.138, 21.799], [5.23, 6.248, 22.073], [3.477, 8.916, 23.174], [8.56, 6.27, 20.011], [5.23, 1.004, 22.081], [-0.021, 5.137, 21.799], [8.729, 2.367, 23.562], [6.694, 1.614, 17.556], [1.728, 2.372, 23.569], [3.479, 3.668, 23.193], [5.229, 2.369, 23.559], [0.364, 8.202, 19.402], [7.163, 7.625, 19.477], [5.868, 3.933, 19.273], [1.729, 10.064, 23.606], [1.729, 4.816, 23.612], [8.579, 1.9, 14.831], [2.708, 3.941, 13.88], [8.726, 4.812, 23.611], [-0.018, 10.391, 21.789], [3.472, 2.418, 21.606], [5.345, 6.61, 19.9], [1.728, 7.621, 23.552], [7.014, 9.083, 17.939], [6.978, 2.414, 21.604], [1.582, 5.231, 15.964], [8.738, 1.047, 19.824], [5.412, 4.05, 16.503], [4.059, 10.957, 17.47], [5.303, 5.312, 18.029], [5.354, 0.236, 15.258], [3.467, 7.667, 21.588], [8.734, 10.27, 18.115], [-0.019, 8.914, 23.174], [5.231, 10.06, 23.601], [1.729, 1.01, 22.087], [6.979, 10.387, 21.783], [2.146, 9.197, 19.768], [0.582, 2.724, 15.268], [3.477, 10.391, 21.789], [5.088, 2.071, 16.338], [-0.021, 3.667, 23.194], [3.453, 10.791, 19.424], [8.73, 7.617, 23.541], [-0.091, 2.384, 19.478], [8.729, 6.248, 22.073], [1.729, 6.254, 22.078], [3.461, 7.517, 19.341], [4.665, 9.148, 19.148], [5.232, 4.814, 23.612], [5.21, 1.146, 19.996], [1.663, 1.353, 19.785], [5.227, 7.62, 23.54], [-0.019, 2.419, 21.606], [6.979, 3.665, 23.19], [1.619, 6.53, 19.982], [8.839, 8.824, 19.616], [8.728, 10.057, 23.599], [7.22, 6.2, 17.855], [8.895, 5.138, 18.365], [8.731, 1.004, 22.082], [8.904, 4.278, 16.377], [6.977, 7.66, 21.585], [1.566, 5.689, 17.959], [6.595, 1.733, 12.154], [9.818, 1.666, 17.533], [8.596, 3.496, 19.433], [1.171, 9.094, 12.299], [1.613, 10.654, 16.138], [0.406, 4.076, 18.535], [6.804, 5.794, 14.928], [-0.299, 7.813, 15.608], [3.083, 2.577, 16.403], [9.509, 2.67, 16.142], [5.953, 8.357, 15.101], [2.072, 3.639, 15.535], [-0.296, 6.651, 18.04], [0.036, 9.571, 17.951], [10.005, 4.542, 13.669]]}, "run_times": ["melt and quench of 2 cells with the learned potential PET-MAD, 64 runs (159 atoms): 2,054 to 6,371 s each on 4 vCPUs (AMD EPYC, Intel Xeon).", "r²SCAN relaxation, 125 runs (159 atoms): 105 to 773 s each on 16 vCPUs (AMD EPYC, Intel Xeon).", "HSE06 single point, 4 runs (159 atoms): 440 to 1,208 s each on 16 vCPUs (AMD EPYC, Intel Xeon)."]}